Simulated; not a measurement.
{"formula": "Tl4GeBr6", "space_group": "P4/mnc", "property": "orbital make-up of the electronic states", "method": {"name": "r²SCAN+rVV10, with Löwdin's projections of the states", "program": "our DFT code", "known_error": "In our tests on 61 crystals, our DFT code and VASP agreed within 0.05 eV on a centre and 1 point on a share nine times in ten, but another choice of orbitals often changes a share by 10 to 60% of itself, and typically moves a centre by 0.1 eV, or by 0.3 for an early metal's d and 0.7 for a metal's p."}, "notes": ["Our DFT code projects the states on free atoms' orbitals, made orthogonal by Löwdin's method, and our own script averages over energy, so counts and shares are approximate.", "A shell's centre is the mean energy of the middle 80% of its filled states, over all its element's atoms, and its marks are the means around their 10% and 90% points. Its count includes its share of the bonds, so a formally empty shell has one too.", "Energies are from the valence-band top, and states are counted down to −17 eV. A shell may have gaps between its marks, so its centre is a mean and needn't be a level. Weight in a distant band can pull a mark far out, and the centre too.", "The shares of the highest filled and the lowest empty state are means over any states that are degenerate with them. Those within 0.3 eV can differ, since a flatter band nearby can outweigh that state.", "The rest of the states lies in shells that aren't named, such as most elements' outer s, or in no orbital, as between the atoms.", "These states are calculated without spin–orbit coupling, which would split Br 4p and Tl 6p.", "The remaining notes are on the crystal's structure and ground state.", "Without spin–orbit coupling, the gap in r²SCAN+rVV10 of a halide of Tl or Pb is typically about 10% too narrow.", "With spin–orbit coupling a gap in r²SCAN+rVV10 is usually too narrow, so it needn't be nearer the real one than the gap without."], "structure": {"cell": {"a": 8.55, "c": 9.365}, "sites": [["Tl", "8g", 0.1481, 0.6481, 0.25], ["Ge", "2a", 0, 0, 0], ["Br", "4e", 0, 0, 0.296], ["Br", "8h", 0.1378, 0.3038, 0]], "relaxed_in": "r²SCAN+rVV10", "starting_structure": "a calculated one from the Alexandria database"}, "values": {"filled_shells": {"Tl 6s": {"electrons_per_atom": 1.9, "centre_eV": -3.9, "lower_mark_eV": -5.4, "upper_mark_eV": -0.8}, "Tl 6p": {"electrons_per_atom": 0.9, "centre_eV": null, "lower_mark_eV": null, "upper_mark_eV": -1.4}, "Ge 4s": {"electrons_per_atom": 2.0, "centre_eV": -6.02, "lower_mark_eV": -8.2, "upper_mark_eV": -0.1}, "Ge 4p": {"electrons_per_atom": 1.6, "centre_eV": null, "lower_mark_eV": null, "upper_mark_eV": -2.1}, "Br 4p": {"electrons_per_atom": 5.3, "centre_eV": -2.04, "lower_mark_eV": -4.1, "upper_mark_eV": -0.8}}, "shares_within_0.3_eV_of_the_valence_band_top_percent": {"Br 4p": 72, "Ge 4s": 20, "Tl 6s": 5, "Tl 6p": 2, "the rest": 1}, "shares_within_0.3_eV_of_the_conduction_band_bottom_percent": {"Tl 6p": 74, "Tl 6s": 6, "Br 4p": 4, "Ge 4p": 2, "the rest": 13}, "shares_of_the_highest_filled_state_percent": {"Br 4p": 74, "Ge 4s": 21, "Tl 6s": 3, "Tl 6p": 1, "the rest": 1}, "shares_of_the_lowest_empty_state_percent": {"Tl 6p": 78, "Tl 6s": 6, "Br 4p": 3, "the rest": 13}}, "ground_state": {"method": "r²SCAN+rVV10", "program": "our DFT code", "energy_above_hull_meV_per_atom": 3, "magnetic_order": "none"}, "notes_on_the_results": {"notes": ["Part of Tl 6p lies far down, among the s bands, which pull its lower mark down to −14.5 eV, and can pull its centre too, which comes out at −4.62 eV, so neither is given as a value.", "Part of Ge 4p lies far down, among the s bands, which pull its lower mark down to −13.0 eV, and can pull its centre too, which comes out at −4.10 eV, so neither is given as a value."]}, "run_times": {"this_property": ["Our DFT code, r²SCAN+rVV10 single point with density of states (22 atoms, 3×3×3 k-mesh, 294-point k-mesh for the density of states): 51 s on 16 vCPUs (Intel Xeon)."]}}